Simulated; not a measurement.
{"formula": "C11H14N2OS", "space_group": "P-1", "property": "refractive index and optical absorption", "method": {"name": "r²SCAN+rVV10 by independent particles, moved to HSE06's gap, without excitons, local fields, phonons or spin–orbit coupling", "program": "dft", "known_error": "In our tests on three crystals of molecules or rare-gas atoms the refractive index was 6 to 9% too high, partly because their relaxed cells are denser than the measured ones."}, "notes": ["Local fields, which are strong in a molecule or a molecular ion, would lower the index most along its bonds, and can halve the birefringence, though they hardly changed a carbonate's.", "The onsets rest on HSE06's gap, which is too narrow in such crystals, and leave out excitons, which lower a real edge and so take back much of that error, or reverse it. In our two tests, that gap lay 0.3 and 0.4 eV above the measured edge of absorption.", "Coordinates of k are in the reciprocal axes of the conventional cell.", "The remaining notes are on the crystal's structure and ground state.", "In a crystal of molecules, the gap in r²SCAN+rVV10 was typically 35 to 45% narrower than by G₀W₀ in our tests."], "structure": {"cell": {"a": 7.677, "b": 7.864, "c": 9.81, "alpha": 86.91, "beta": 77.47, "gamma": 65.31}, "sites": [["C", "2i", -0.0256, 0.2501, 0.429], ["C", "2i", 0.1123, 0.0642, 0.3573], ["C", "2i", 0.1382, 0.7453, 0.0055], ["C", "2i", 0.1514, 0.5732, 0.0562], ["C", "2i", 0.2639, 0.7536, 0.8827], ["C", "2i", 0.2901, 0.4064, 0.9858], ["C", "2i", 0.3024, 0.2224, 0.0424], ["C", "2i", 0.4048, 0.5901, 0.8095], ["C", "2i", 0.4152, 0.4181, 0.8624], ["C", "2i", 0.4599, 0.3997, 0.3226], ["C", "2i", 0.4659, 0.8462, 0.3041], ["H", "2i", -0.0215, 0.7174, 0.4825], ["H", "2i", 0.0288, 0.8723, 0.0625], ["H", "2i", -0.037, 0.3593, 0.3528], ["H", "2i", 0.0488, 0.5683, 0.1501], ["H", "2i", 0.1712, 0.7481, 0.5378], ["H", "2i", 0.1722, 0.2431, 0.1231], ["H", "2i", 0.2518, 0.8874, 0.8401], ["H", "2i", 0.3112, 0.1279, 0.9612], ["H", "2i", 0.2929, 0.7914, 0.2038], ["H", "2i", 0.3324, 0.0671, 0.4456], ["H", "2i", 0.3095, 0.4459, 0.3079], ["H", "2i", 0.4323, 0.1531, 0.0873], ["H", "2i", 0.4532, 0.4896, 0.4064], ["H", "2i", 0.4913, 0.7436, 0.6425], ["O", "2i", 0.0591, 0.978, 0.2874], ["N", "2i", 0.304, 1.0002, 0.372], ["N", "2i", 0.436, 0.7492, 0.2114], ["S", "2i", 0.3137, 0.2029, 0.6609]], "relaxed_in": "r²SCAN+rVV10", "starting_structure": "a measured one from the Crystallography Open Database"}, "values": {"refractive_index_at_long_wavelengths": 1.78, "electronic_permittivity": 3.16, "refractive_index_at_589_nm": 1.82, "refractive_index_at_589_nm_by_polarisation": {"at 27° from c": 1.74, "at 34° from b": 1.83, "at 55° from a": 1.89}, "birefringence_at_long_wavelengths": 0.135, "birefringence_at_589_nm": 0.148, "abbe_number": 24, "onset_of_direct_absorption_at_1_per_μm_eV": 4.16, "onset_above_band_gap_eV": 0.04, "onset_of_direct_absorption_at_10_per_μm_eV": 4.6, "direct_absorption_at_589_nm_per_μm": 0, "efficiency_of_an_ideal_solar_cell_0.5_μm_thick_by_direct_absorption_percent": 0.0}, "ground_state": {"method": "r²SCAN+rVV10", "program": "dft", "energy_above_hull_meV_per_atom": 134, "magnetic_order": "none"}, "notes_on_the_results": {"notes": ["Every transition is moved up by 0.89 eV, which makes the least direct gap 4.15 eV, as in HSE06. The band gap in HSE06 is 4.12 eV, and without phonons nothing is absorbed between the two.", "The transition across r²SCAN+rVV10's least direct gap, at the zone-boundary point k = (0, 0, 0.5), is weak: its Kane energy 2|p|²/m is 0.15 eV, as a mean over polarisations. The first transition at that point whose mean Kane energy is 1 eV or more lies 0.47 eV higher.", "Some polarisation reaches 1 per μm at 4.15 eV, and at 4.48 eV all of them do, a spread of 0.33 eV. The first polarisation lies at 42° from a and the last at 32° from c, 83° apart.", "Up to 11 eV, the mean ε₂, smoothed by 0.1 eV, has peaks of 3.0 at 4.8 eV, 6.4 at 6.1 eV and 2.1 at 8.1 eV.", "The remaining notes are on the crystal's structure and ground state.", "Its volume ends 10% smaller than in the measured structure from which it began. The calculation leaves out thermal and zero-point expansion."]}, "run_times": {"this_property": ["HSE06 single point with band energies (58 atoms, 12 k-points, bands at 7 k-points): 25 s on 16 vCPUs (AMD EPYC).", "r²SCAN+rVV10 single point with independent-particle optics (58 atoms, 40 k-points, 213 bands, k·p interpolation between the k-points): 29 s on 16 vCPUs (AMD EPYC).", "r²SCAN+rVV10 single point with independent-particle optics (58 atoms, 40 k-points, 1 k-point for the optics, 79 empty bands): 40 s on 16 vCPUs (Intel Xeon).", "Together these used 25 vCPU-minutes."]}}